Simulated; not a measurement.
{"formula": "CaGaB3O7", "space_group": "Cmme", "property": "Seebeck coefficient against doping and temperature", "of": {"carriers": "holes"}, "method": {"name": "Boltzmann equation at a constant relaxation time, on HSE06's bands with spin–orbit coupling, as our own script fitted them to its levels and r²SCAN's", "program": "The DFT code and BoltzTraP2 26.3.1", "known_error": "In our only tests with gaps over 1 eV in r²SCAN, on three oxides and TiCoSb, whose gaps reach 2.2 eV, it fell short of all 14 measured coefficients, typically by a third."}, "notes": ["BoltzTraP2 interpolated the bands from 189 k-points that symmetry leaves distinct, and misses further points near the edges by about 1 meV.", "Each mass is that of one parabolic band with as many holes and the same conductivity or Seebeck coefficient.", "The values without an axis are for grains of all orientations side by side.", "While one sign of carrier conducts, the coefficient depends on how the relaxation time changes with energy, and not on its length. The second set of values has scattering in proportion to the density of states, which in doped crystals missed measurements by more, nearly always falling short, and sometimes had the wrong sign.", "Doping only moves the Fermi level in the static crystal's bands, which is crude at 10²¹ per cm³. Phonon drag and polarons are left out, and whether the crystal can be so doped or so heated isn't calculated.", "The remaining notes are on the crystal's structure and ground state.", "The gap in r²SCAN is typically 20 to 30% too narrow, by our tests."], "caution": "Some of these results are doubtful; see the notes after them.", "structure": {"cell": {"a": 7.968, "b": 11.806, "c": 4.464}, "sites": [["Ca", "4e", 0.25, 0.25, 0], ["Ga", "4c", 0, 0, 0], ["B", "4b", 0.25, 0, 0.5], ["B", "8m", 0, 0.1379, 0.4599], ["O", "4g", 0, 0.25, 0.3296], ["O", "8m", 0, 0.1356, 0.7735], ["O", "16o", 0.1478, 0.0748, 0.3085]], "relaxed_in": "r²SCAN", "starting_structure": "a guess, made by putting other elements into another crystal's structure, and relaxing or resizing it with learned potentials"}, "values": {"net_doping_per_cm3": [1e+18, 1e+19, 1e+20, 1e+21], "seebeck_coefficient_microvolt_per_K": {"300 K": [666, 469, 284, 132], "600 K": [781, 583, 386, 198], "900 K": [832, 633, 435, 241]}, "seebeck_coefficient_with_scattering_by_density_of_states_microvolt_per_K": {"300 K": [523, 326, 145, 45], "600 K": [669, 471, 276, 108], "900 K": [745, 547, 350, 164]}, "seebeck_coefficient_by_axis_microvolt_per_K": {"a": {"300 K": [636, 439, 255, 112], "600 K": [772, 574, 378, 198], "900 K": [840, 642, 445, 254]}, "b": {"300 K": [716, 518, 326, 149], "600 K": [792, 594, 395, 199], "900 K": [823, 625, 426, 228]}, "c": {"300 K": [642, 445, 263, 126], "600 K": [774, 576, 380, 196], "900 K": [834, 636, 438, 246]}}, "conductivity_over_relaxation_time_1e18_per_ohm_m_s": {"300 K": [0.015, 0.15, 1.5, 12], "600 K": [0.0098, 0.098, 0.97, 8.6], "900 K": [0.007, 0.07, 0.7, 6.5]}, "conductivity_over_relaxation_time_by_axis_1e18_per_ohm_m_s": {"a": {"300 K": [0.023, 0.22, 2.1, 14], "600 K": [0.012, 0.12, 1.2, 10], "900 K": [0.0086, 0.086, 0.85, 7.9]}, "b": {"300 K": [0.017, 0.17, 1.7, 17], "600 K": [0.013, 0.13, 1.3, 13], "900 K": [0.0097, 0.097, 0.96, 9.0]}, "c": {"300 K": [0.0069, 0.069, 0.63, 4.5], "600 K": [0.0039, 0.039, 0.38, 3.3], "900 K": [0.0028, 0.028, 0.27, 2.5]}}, "fermi_level_below_the_valence_band_top_eV": {"300 K": [-0.12, -0.06, 0.0, 0.08], "600 K": [-0.33, -0.21, -0.09, 0.04], "900 K": [-0.57, -0.39, -0.21, -0.02]}, "conductivity_mass_in_electron_masses": {"300 K": [1.8, 1.8, 1.9, 2.4], "600 K": [2.9, 2.9, 2.9, 3.3], "900 K": [4.0, 4.0, 4.1, 4.4]}, "seebeck_mass_in_electron_masses": {"300 K": [3.8, 3.8, 4.2, 5.1], "600 K": [4.6, 4.7, 4.7, 4.7], "900 K": [4.6, 4.6, 4.6, 4.5]}, "highest_power_factor_over_relaxation_time_1e10_W_per_m_K2_s": {"300 K": 21, "600 K": 34, "900 K": 37}, "doping_at_that_power_factor_per_cm3": {"300 K": 9e+20, "600 K": 1e+21, "900 K": 1e+21}, "seebeck_coefficient_at_that_power_factor_microvolt_per_K": {"300 K": 141, "600 K": 198, "900 K": 241}, "gap_of_these_bands_eV": 6.75}, "ground_state": {"method": "r²SCAN", "program": "dft", "energy_above_hull_meV_per_atom": 4, "magnetic_order": "none"}, "notes_on_the_results": {"notes": ["The bands are r²SCAN's, corrected by a fit to HSE06's own levels at 42 k-points. Near the edges the fit misses a point that is left out of it by about 5 meV, on average.", "The bands have a gap of 6.75 eV, against a gap of 5.45 eV in r²SCAN with spin–orbit coupling.", "Within 0.3 eV of their top, the valence bands have maxima at the zone-boundary point k = (0, 1, 0) (one valley), at a point near k = (0.43, 0, 0.5) (2 valleys, 0.04 eV lower), at the zone-boundary point k = (0, 1, 0.5) (one valley, 0.16 eV lower), at a point near k = (0, 1, 0.21) (2 valleys, 0.17 eV lower) and further off at other points. Here k is in the reciprocal axes of the conventional cell. Valleys with a barrier of under 15 meV between them count as one.", "The highest power factor is sought among the dopings of 10¹⁷ to 10²¹ per cm³ that give the coefficient the carriers' own sign, and leave the Fermi level within 0.5 eV of the gap. At 600 and 900 K it is still rising at one of those limits."]}, "run_times": {"this_property": ["r²SCAN+SOC single point with band energies, 6 runs (24 atoms, 54 k-points): from 10 s (bands at 12 k-points) to 24 s (bands at 45 k-points) on 16 vCPUs (AMD EPYC), summing to 1.8 min.", "Gaussian-process model of a hybrid's correction to the bands, 3 runs: 2 s each on 4 vCPUs (AMD EPYC), summing to 6 s.", "HSE06+SOC single point with band energies, 4 runs (24 atoms, 36 k-points, light settings): from 1.7 min to 2.6 min (both of those: bands at 6 k-points) on 32 vCPUs (Intel Xeon), summing to 8.1 min.", "BoltzTraP2, band interpolation and Boltzmann transport (24 atoms, 13 bands, 189 irreducible k-points): 6 s on 4 vCPUs (AMD EPYC).", "BoltzTraP2, band interpolation and search for valleys (24 atoms, 13 bands, 189 irreducible k-points): 3 s on 4 vCPUs (AMD EPYC).", "Together these used 4.8 vCPU-hours."]}}